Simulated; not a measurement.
{"formula": "SrMn4F12", "space_group": "Im-3m", "property": "band gap", "method": {"name": "HSE06, without phonons or spin–orbit coupling", "program": "dft", "known_error": "In our tests HSE06 and r²SCAN disagreed on which magnets are half-metals, as on Co₂MnSi and Co₂FeSi, and we have no test of one spin's gap against measurement."}, "notes": ["HSE06 exaggerates a metal's splitting of the spins, and can make a half-metal of one that really has no such gap, or no moments.", "The calculation keeps the crystal's symmetry, so it could miss a gap that needs orbitals or charges to order, or atoms to pair.", "The remaining notes are on the crystal's structure and ground state.", "r²SCAN+U can choose the wrong magnetic order, or give one to a crystal that really has none."], "caution": "Some of these results are doubtful; see the notes after them.", "structure": {"cell": {"a": 8.002}, "sites": [["Sr", "2a", 0, 0, 0], ["Mn", "8c", 0.25, 0.25, 0.25], ["F", "24h", 0, 0.2365, 0.2365]], "relaxed_in": "r²SCAN+U (U = 1.7 eV on Mn)", "starting_structure": "a guess, made by putting other elements into another crystal's structure, and relaxing or resizing it with learned potentials"}, "values": {"band_gap_eV": 0.0, "gap_of_one_spin_eV": 8.5, "sizes_of_the_largest_moments_within_atomic_spheres_μB": {"Mn": 3.89}}, "ground_state": {"method": "r²SCAN+U", "program": "dft", "energy_above_hull_meV_per_atom": 20, "band_gap_eV": 0.0, "magnetic_order": "ferromagnetic", "kind_of_order_is_decided_in_this_method": false}, "notes_on_the_results": {"notes": ["Those differ slightly, which adds to the error of any difference between the runs, and can by itself fail a check.", "It is a half-metal in HSE06: the minority spin has a gap of 8.50 eV, with the Fermi level about 4.0 eV above the gap's lower edge.", "In r²SCAN+U it is a half-metal too.", "The remaining notes are on the crystal's structure and ground state.", "The Mn ions lie on a symmetry axis and, by a rough count from the net moment, may have their d level partly filled, and no run started from a Jahn–Teller distortion that alternates from ion to ion. So r²SCAN+U could have missed a gap that needs such a distortion, or an order of the orbitals or charges.", "The ground state's Fermi level lies about 0.7 eV below a gap of about 3.0 eV, with 2 holes between them for every 17 atoms.", "The crystal comes out as a metal with its U, which suits insulators: a U favours moments, and an order of charges or orbitals that would open a gap can be missed."]}, "run_times": {"this_property": ["HSE06 single point with band energies, 2 runs (17 atoms, 4×4×4 k-mesh, bands at 3 k-points, spin-polarised): 50 to 77 s each on 16 vCPUs (Intel Xeon).", "PBEsol+U single point, 4 runs (17 atoms, 3×3×3 k-mesh, spin-polarised): 11 to 30 s each on 4 vCPUs (Intel Xeon), summing to 72 s.", "PBEsol+U search for the lowest filling of the orbitals (17 atoms, 3×3×3 k-mesh, spin-polarised, light settings): 66 s on 4 vCPUs (Intel Xeon).", "PBEsol+U single point, 2 runs (17 atoms, 3×3×3 k-mesh, spin-polarised): 24 to 44 s each on 4 vCPUs (Intel Xeon).", "Together these used 48 vCPU-minutes."]}}